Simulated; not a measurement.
{"formula": "AgZn2GaSe4", "space_group": "I-42m", "property": "Seebeck coefficient against doping and temperature", "of": {"carriers": "electrons"}, "method": {"name": "Boltzmann equation at a constant relaxation time, on r²SCAN's bands with spin–orbit coupling", "program": "The DFT code and BoltzTraP2 26.3.1"}, "notes": ["BoltzTraP2 interpolated the bands from 123 k-points that symmetry leaves distinct, and misses further points near the edges by about 1 meV.", "Each mass is that of one parabolic band with as many electrons and the same conductivity or Seebeck coefficient.", "The values without an axis are for grains of all orientations side by side.", "While one sign of carrier conducts, the coefficient depends on how the relaxation time changes with energy, and not on its length. The second set of values has scattering in proportion to the density of states, which in doped crystals missed measurements by more, nearly always falling short, and sometimes had the wrong sign.", "The highest power factor is sought among the dopings of 10¹⁷ to 10²¹ per cm³ that give the coefficient the carriers' own sign, and leave the Fermi level within 0.5 eV of the gap.", "Doping only moves the Fermi level in the static crystal's bands, which is crude at 10²¹ per cm³. Phonon drag and polarons are left out, and whether the crystal can be so doped or so heated isn't calculated.", "The remaining notes are on the crystal's structure and ground state.", "r²SCAN puts Cu's and Ag's filled d levels too high, so such a compound's gap is typically 0.6 to 1.1 eV too narrow, and can close."], "caution": "Some of these results are doubtful; see the notes after them.", "structure": {"cell": {"a": 5.823, "c": 11.212}, "sites": [["Ag", "2a", 0, 0, 0], ["Zn", "4d", 0, 0.5, 0.25], ["Ga", "2b", 0, 0, 0.5], ["Se", "8i", 0.2346, 0.2346, 0.3707]], "relaxed_in": "r²SCAN", "starting_structure": "a calculated one from the Materials Project"}, "values": {"net_doping_per_cm3": [1e+18, 1e+19, 1e+20, 1e+21], "seebeck_coefficient_microvolt_per_K": {"300 K": [-221, -75, -22, null], "600 K": [-311, -137, -43, null], "900 K": [-368, -185, -64, null]}, "seebeck_coefficient_with_scattering_by_density_of_states_microvolt_per_K": {"300 K": [-171, -41, -3, null], "600 K": [-253, -86, -7, null], "900 K": [-305, -124, -14, null]}, "seebeck_coefficient_by_axis_microvolt_per_K": {"a": {"300 K": [-221, -76, -22, null], "600 K": [-311, -137, -43, null], "900 K": [-368, -185, -64, null]}, "c": {"300 K": [-221, -75, -21, null], "600 K": [-311, -137, -43, null], "900 K": [-368, -184, -64, null]}}, "conductivity_over_relaxation_time_1e18_per_ohm_m_s": {"300 K": [0.23, 2.0, 13, null], "600 K": [0.21, 1.9, 13, null], "900 K": [0.19, 1.8, 13, null]}, "conductivity_over_relaxation_time_by_axis_1e18_per_ohm_m_s": {"a": {"300 K": [0.23, 2.0, 13, null], "600 K": [0.21, 1.9, 13, null], "900 K": [0.19, 1.8, 12, null]}, "c": {"300 K": [0.23, 2.1, 13, null], "600 K": [0.21, 2.0, 13, null], "900 K": [0.19, 1.8, 13, null]}}, "undoped_seebeck_coefficient_microvolt_per_K": {"900 K": -519}, "undoped_seebeck_coefficient_with_scattering_by_density_of_states_microvolt_per_K": {"900 K": -648}, "undoped_seebeck_coefficient_by_axis_microvolt_per_K": {"a": {"900 K": -520}, "c": {"900 K": -517}}, "undoped_conductivity_over_relaxation_time_1e18_per_ohm_m_s": {"900 K": 0.0037}, "undoped_conductivity_over_relaxation_time_by_axis_1e18_per_ohm_m_s": {"a": {"900 K": 0.0037}, "c": {"900 K": 0.0038}}, "undoped_carriers_of_each_sign_per_cm3": {"900 K": 1.7e+16}, "fermi_level_above_the_conduction_band_bottom_eV": {"300 K": [0.01, 0.13, 0.49, null], "600 K": [-0.05, 0.11, 0.48, null], "900 K": [-0.13, 0.08, 0.47, null]}, "conductivity_mass_in_electron_masses": {"300 K": [0.12, 0.14, 0.21, null], "600 K": [0.14, 0.15, 0.22, null], "900 K": [0.15, 0.16, 0.22, null]}, "seebeck_mass_in_electron_masses": {"300 K": [0.11, 0.12, 0.15, null], "600 K": [0.12, 0.12, 0.16, null], "900 K": [0.13, 0.13, 0.16, null]}, "highest_power_factor_over_relaxation_time_1e10_W_per_m_K2_s": {"300 K": 1.3, "600 K": 3.6, "900 K": 6.5}, "doping_at_that_power_factor_per_cm3": {"300 K": 3e+18, "600 K": 1e+19, "900 K": 2e+19}, "seebeck_coefficient_at_that_power_factor_microvolt_per_K": {"300 K": -133, "600 K": -135, "900 K": -136}, "gap_of_these_bands_eV": 1.2}, "ground_state": {"method": "r²SCAN", "program": "dft", "energy_above_hull_meV_per_atom": 9, "magnetic_order": "none"}, "notes_on_the_results": {"notes": ["The bands have a gap of 1.20 eV, against a gap of 1.27 eV without spin–orbit coupling.", "Within 0.3 eV of their bottom, the conduction bands have minima at Γ (one valley).", "The undoped values hang on the gap, and the coefficient above all on the assumption that electrons and holes have the same relaxation time. At 900 K they hold only for a perfect crystal, since a real one's defects can outnumber so few carriers. At 300 and 600 K the gap is too wide for the sums to give them.", "A null Seebeck coefficient at one doping is where the Fermi level would lie over 0.5 eV beyond the gap, which wasn't calculated.", "The remaining notes are on the crystal's structure and ground state.", "Learned potentials relaxed some other structures of this formula and put them higher, and DFT didn't calculate them, so one may still be lower."], "on_the_method": {"known_error": "In our only tests with gaps over 1 eV in r²SCAN, on three oxides and TiCoSb, whose gaps reach 2.2 eV, it fell short of all 14 measured coefficients, typically by a third."}}, "run_times": {"this_property": ["r²SCAN+SOC single point with band energies, 4 runs (8 atoms, 75 k-points): from 12 s (bands at 16 k-points) to 24 s (bands at 58 k-points) on 16 vCPUs (AMD EPYC), summing to 72 s.", "BoltzTraP2, band interpolation and Boltzmann transport (8 atoms, 10 bands, 123 irreducible k-points): 9 s on 4 vCPUs (AMD EPYC).", "BoltzTraP2, band interpolation and search for valleys (8 atoms, 10 bands, 123 irreducible k-points): 9 s on 4 vCPUs (AMD EPYC).", "Together these used 20 vCPU-minutes."]}}